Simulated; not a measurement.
{"formula": "BaMg4Zn4", "space_group": "P4_2/nmc", "property": "optical response and colour of a metal", "method": {"name": "r²SCAN", "program": "dft", "known_error": "In our tests on 21 metals, its reflectance near 633 nm missed the measured one by 4 percentage points in the median, but by 19 to 28 in copper, TiN and AuAl₂, and in an earlier test by 38 in VN."}, "notes": ["The spectrum is that of independent particles, without local fields or spin–orbit coupling. The free electrons' damping isn't calculated, but taken as 0.1 eV. The transitions between bands are smeared by 0.1 eV, and their lifetimes, which would smooth peaks and dips, are left out.", "A reflectance is a flat surface's at normal incidence, and the colour is that of its mirror reflection in daylight. They and ε are means over polarisations. The film is free-standing and has that mean ε, and the sunlight is AM1.5G. The sphere is far smaller than the wavelength, and a value for a range is a mean over photon energy. The dip is the lowest clear local minimum from 390 to 750 nm, and its place is only rough.", "The lowest plasmon is taken as the first energy at which ε₁ rises through zero with an ε₂ under 2, or under 5 if that zero is sharp. The strongest peak of energy loss can lie far higher. Over 8 eV ε₁ often grazes zero, so the plasmon can be many eV wide, and another zero could have counted. Its energy hasn't been tested against measurement."], "structure": {"origin_choice": 2, "cell": {"a": 6.661, "c": 9.291}, "sites": [["Ba", "2a", 0.75, 0.25, 0.75], ["Mg", "8g", 0.25, -0.0007, 0.6305], ["Zn", "8g", 0.25, 0.0679, 0.9239]], "relaxed_in": "r²SCAN", "starting_structure": "a calculated one from the Alexandria database"}, "values": {"unscreened_plasma_energy_of_free_electrons_eV": 4.04, "least_unscreened_plasma_energy_over_polarisations_eV": 3.48, "polarisation_of_plasmon_and_onset": "across c", "lowest_plasmon_eV": 10.47, "interband_onset_eV": null, "reflectance_percent": {"450 nm": 71, "550 nm": 66, "633 nm": 66, "650 nm": 67}, "permittivity_at_633_nm": {"ε1": -9.9, "ε2": 19}, "dip_in_reflectance": {"wavelength_nm": 580, "reflectance_percent": 65}, "interband_ε2": {"0.5 eV": 97, "0.75 eV": 57, "1 eV": 42, "1.25 eV": 32, "1.5 eV": 25, "2 eV": 19, "3 eV": 8.4, "5 eV": 2.1}, "plasmonic_quality_−ε1/ε2_at_633_nm": 0.52, "colour_CIELAB": {"L*": 85, "a*": 0, "b*": -3, "C*": 3}, "sunlight_absorbed_by_an_opaque_piece_percent": 29, "daylight_through_a_10_nm_film_percent": 22, "width_of_hyperbolic_range_eV": 0.0, "absorption_of_a_small_sphere_in_water_um2_per_um3": {"400 to 700 nm": 15, "700 to 1350 nm": 4.1}, "mean_interband_ε2_from_800_to_2500_nm": 46}, "ground_state": {"method": "r²SCAN", "program": "dft", "energy_above_hull_meV_per_atom": 53, "magnetic_order": "none"}, "notes_on_the_results": {"notes": ["The free electrons' plasma energy is 4.04 eV (4.3 across c and 3.5 along c). The plasmon is given for light polarised across c, where the crystal conducts best. With the transitions between bands, the lowest plasmon lies at 10.47 eV, where that polarisation's ε₁ rises through zero and ε₂, with the free electrons' part, is 0.33.", "For light polarised across c, the ε₂ of the transitions between bands is already over 1 at 0.3 eV, the lowest energy that is looked at, so no onset is given. A clear window, in which it stays under 1 just above the plasmon, is looked for only where the plasmon lies under 5 eV.", "At 633 nm, depending on the polarisation, it reflects 69% across c and 60% along c, a contrast of 9 points.", "The absorption of a small sphere of it in water has no strong, clear peak between 0.5 and 5 eV, but rises to 259 μm² per μm³ by 5 eV. The sphere's plasmon needs ε₁ near −3.5 and a small ε₂."]}, "run_times": {"this_property": ["r²SCAN single point with independent-particle optics (18 atoms, 150 k-points, 75-point k-mesh for the optics, 226 bands, k·p interpolation between the k-points): 3.9 min on 4 vCPUs (Intel Xeon)."]}}